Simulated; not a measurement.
{"material": "amorphous Al₇₃Si₁₇Sc₁₀ oxide", "family": "silicate, aluminate and oxynitride glasses", "design": {"Al": 73, "Mg": 0, "Sr": 0, "La": 0, "Y": 0, "Sc": 10, "Ta": 0, "Ti": 0, "nitrogen": 0}, "nominal_atomic_percent": {"Al": 28.24, "Si": 6.58, "Sc": 3.87, "O": 61.31}, "method": "A learned potential (a NEP fitted to r²SCAN) cooled 16 melts of about 399 atoms from 3390 K at 7 K/ps in LAMMPS. Anions were kept from pairing in the melts, and any percentage of N in the name is of the anions. The densities and neighbours are the potential's, at 300 K, over the 16 that stayed amorphous. The mean coordination counts the anions around a cation, which lie within 2.4 Å of Al, 2.75 Å of Sc and 2.1 Å of Si. The neighbours are counted in the same way. The rest are means over small cells, which the potential quenched faster. r²SCAN in the DFT code relaxed the atoms without spin, in a cell whose volume the potential had set, and HSE06 was run on the result. A gap lies between a cell's highest filled and lowest empty levels at Γ, so tail and defect states count. The formation energy is from the elements' crystals and O₂ and N₂ molecules, with no correction. The quench is many orders of magnitude faster than any real melt's, and the glass has no hydrogen or pores, so a deposited film may be denser or lighter. This composition may crystallise or unmix when it is really melted.", "check_against_measurements": {"summary": "This method's density was compared with 56 measurements on bulk silicate, aluminate and oxynitride glasses, of which 23 were new after the potential's last refit. It was 4% low on average and 11% low at worst, in the only glass with Ta, and a change between two glasses was off by 3.7% (root mean square). Only one glass had Ti, and every one with nitrogen also had Mg, Sr, Sc, Y or La. The number density is the same quantity over the known mean mass, so it has the same errors. No deposited film was compared, and nor was any gap, formation energy or coordination number.", "properties": {"density": {"bar": "met", "least_change_taken_as_resolved": "8%"}, "number density": {"bar": "met", "least_change_taken_as_resolved": "8%"}}}, "density_g_per_cm3": {"mean": 2.906, "standard_error": 0.011}, "atoms_per_nm3": {"mean": 83.256, "standard_error": 0.312}, "mean_coordination": {"mean": 4.52, "standard_error": 0.012}, "formation_energy_ev_per_atom": {"mean": -3.137, "standard_error": 0.007}, "r2scan_gap_ev": {"mean": 4.353, "standard_error": 0.074}, "hse06_gap_ev": {"mean": 5.497, "standard_error": 0.076}, "each_glass_density_g_per_cm3": [2.911, 2.978, 2.903, 2.872, 2.929, 2.855, 2.924, 2.925, 2.911, 2.807, 2.887, 2.974, 2.942, 2.867, 2.884, 2.92], "neighbours": {"Al": {"O": {"number": 4.461, "distance_angstrom": 1.825}}, "Sc": {"O": {"number": 5.81, "distance_angstrom": 2.174}}, "Si": {"O": {"number": 4.012, "distance_angstrom": 1.635}}}, "small_cells": {"asked": 6, "relaxed": 6, "with_hse06": 6, "whose_relaxation_ended_early": 0, "with_crystalline_order": 0}, "run_times": ["a learned potential's quench at 7 K/ps in LAMMPS, 4 melts to a run, 4 runs (398 to 401 atoms): 3,491 to 3,526 s each on 4 vCPUs (AMD EPYC).", "a learned potential's quench of 6 small cells in LAMMPS (80 atoms): 229 s on 4 vCPUs (AMD EPYC).", "r²SCAN relaxation, 6 runs (80 to 83 atoms): 19 to 98 s each on 16 vCPUs (Intel Xeon).", "r²SCAN single point, 6 runs (80 to 83 atoms): 7 to 11 s each on 16 vCPUs (Intel Xeon).", "HSE06 single point, 6 runs (80 to 83 atoms): 16 to 26 s each on 16 vCPUs (Intel Xeon)."]}